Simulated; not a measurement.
{"material": "amorphous SiO₂/largely crystalline HfO₂ with an oxide layer of 50% Li and 50% U", "family": "dipole layers between amorphous silica and largely crystalline hafnia", "design": {"dopant": "Li", "codopant": "U", "share": 50}, "added_cations_1e14_per_cm2": {"Li": 3.63, "U": 3.63}, "method": "Learned potentials made this structure. NEP89 quenched the two films, and PET-MAD relaxed them, and then, with every mass set to 25 u, melted the middle of the stack at 5000 K, held it at 3200 K for 4.5 ps, cooled it to 1400 K in 9 ps and then to 100 K, and relaxed it. r²SCAN at 500 eV (PAW, Γ point, dipole correction) then relaxed it for up to 12 steps, towards 0.12 eV/Å. Atoms tagged 0 stayed where the potentials put them, and those tagged 2 moved as one body. The undoped stacks' and crystalline oxides' values were calculated beforehand in the DFT code, with the same PAW files. A threshold shift is the vacuum step of a blank, which is the same stack with a layer of HfO₂, less this stack's.", "check_against_measurements": "This method missed its check: for six elements, differences between mean shifts were 0.32 V off, where 0.25 was allowed and predicting no change gives 0.44. That supports a large change's direction, and not its size. The other quantities are unchecked. No measured shift was compared for Li. No measured shift was compared for U.", "limits": "There is no silicon channel, gate metal or fixed charge, and the layer was put at the interface by hand. The potentials have no explicit long-range electrostatics. PET-MAD's energies favour large dipoles more than r²SCAN's do, so it probably exaggerates differences between layers. The slab's free faces can set its gap. The melt's height is fixed by an assumed volume for each oxide, which the added thickness mostly repeats.", "note": "This is one small glass. Its step scatters from glass to glass by 0.6 to 1.2 V, depending on the layer, so only the mean of many is a prediction. A state's shares are as the DFT code divides it among the atoms, and another division would give other shares.", "zero_of_the_shifts": "The blank only adds HfO₂ to HfO₂, which should shift nothing, yet its vacuum step lies 0.26 ± 0.05 V from that of the stack with no layer, for an unknown cause. So the zero of these shifts is unsure by about that much, and those from the blank were mostly more negative than the measured ones.", "threshold_shift_of_all_cells_V": {"mean": -0.603, "standard_error": 0.077, "cells": 122, "mean_from_the_stack_with_no_layer": -0.338}, "r2SCAN": {"vacuum_step_hafnia_less_silica_eV": -0.605, "slab_gap_eV": 1.692, "highest_filled_state_shares": {"Si": 0.0, "O": 0.92, "Hf": 0.05, "U": 0.03, "Li": 0.0}, "lowest_empty_state_shares": {"Si": 0.0, "O": 0.09, "Hf": 0.0, "U": 0.9, "Li": 0.0}, "threshold_shift_V": -1.478, "largest_force_left_eV_per_angstrom": 0.063, "dopants": {"Li": {"effective_coordination_number": 3.46, "oxygen_bond_angstrom": 1.967, "share_of_its_oxygens_on_Si": 0.62, "share_of_its_oxygens_on_Hf": 0.23}, "U": {"effective_coordination_number": 3.92, "oxygen_bond_angstrom": 1.954, "share_of_its_oxygens_on_Si": 0.31, "share_of_its_oxygens_on_Hf": 0.31}}, "Si_O_Si_bridges": 39, "oxygens_on_one_Si": 17, "O_O_bonds": 0}, "structure_from_the_learned_potentials": {"cell_angstrom": [10.5, 10.5, 29.0], "elements": "Si Si Si O O Si O Si O O O O O Si O Si O Si O O O Si O O Si O O O O O Si Si Si O Si Si O Si O O O O Si O Si O O O O O Si Si O O O Si Si O O O Si O O Si O O O O O O O O Hf O O O Hf O O O O O O O O O O O Hf Hf O O O O Hf O Hf Hf Hf Hf Hf O O O O Hf O Hf O Hf Hf O O O O Hf O O Hf O Hf Hf Hf O O Hf Hf O Hf Hf O O O O Hf O O O O O O O O O O O O U O O O O Li Li O U Li U O U O O O Li O O", "tags": "1000001001111010101000100000111111001100000110100011111111101111011010001222122122122221111112211121212112121222112111222112211122122121112212211111111111111111111111", "positions_angstrom": [[4.634, 4.837, 11.434], [4.351, 6.326, 8.821], [2.448, 8.462, 7.972], [2.838, 4.144, 6.132], [7.627, 9.33, 5.275], [5.653, 1.527, 7.722], [5.224, 0.734, 9.012], [7.677, 0.293, 5.969], [6.146, 0.677, 6.402], [4.398, 3.274, 10.974], [6.531, 7.546, 11.942], [4.086, 6.006, 10.397], [8.798, 8.143, 15.564], [7.079, 5.138, 6.075], [7.499, 9.804, 11.13], [1.261, 4.443, 6.382], [0.75, 5.518, 12.878], [0.442, 7.311, 6.323], [1.788, 9.819, 13.208], [1.574, 8.473, 6.589], [0.241, 3.421, 5.581], [9.214, 2.897, 5.897], [7.134, 10.486, 15.57], [8.537, 1.519, 5.238], [8.112, 7.9, 5.905], [5.745, 7.101, 8.663], [7.882, 7.853, 7.526], [10.353, 6.924, 7.774], [10.017, 3.694, 10.173], [10.165, 10.312, 11.605], [0.0, 7.667, 9.258], [8.969, 10.074, 10.51], [7.345, 6.239, 11.479], [0.061, 6.681, 10.533], [7.291, 6.694, 8.515], [4.309, 4.074, 6.811], [3.829, 1.725, 13.133], [6.111, 9.05, 11.558], [3.362, 9.729, 8.32], [4.557, 2.524, 7.123], [8.149, 4.062, 5.513], [8.451, 0.153, 7.387], [8.473, 1.536, 8.255], [9.415, 8.857, 9.551], [4.146, 10.272, 9.653], [7.405, 5.312, 7.666], [1.437, 8.415, 9.234], [3.285, 7.091, 7.887], [7.002, 2.208, 8.325], [9.685, 7.836, 5.47], [0.192, 9.601, 13.025], [10.288, 6.546, 12.126], [7.919, 6.492, 9.966], [3.841, 5.027, 12.809], [1.854, 2.599, 11.558], [5.757, 9.798, 16.1], [3.354, 2.181, 11.602], [8.893, 1.045, 9.754], [0.285, 3.026, 17.687], [4.376, 4.826, 8.245], [9.445, 2.994, 16.862], [8.71, 6.015, 12.358], [7.405, 2.23, 12.409], [0.47, 3.244, 9.01], [0.984, 4.418, 8.002], [1.111, 1.84, 8.884], [3.377, 0.653, 10.802], [9.368, 2.627, 7.495], [4.507, 2.422, 16.782], [7.318, 6.586, 5.34], [1.026, 5.926, 5.744], [5.529, 4.662, 5.885], [0.818, 9.841, 19.418], [3.743, 6.46, 21.939], [6.23, 1.214, 23.698], [3.743, 9.959, 21.941], [7.634, 3.172, 19.832], [6.272, 6.46, 21.742], [1.025, 6.456, 21.762], [4.398, 5.453, 19.869], [6.229, 4.711, 23.696], [3.431, 1.206, 23.759], [5.183, 8.414, 20.202], [8.67, 8.208, 23.762], [0.985, 4.706, 23.719], [6.23, 8.216, 23.692], [8.999, 2.953, 21.947], [4.788, 4.724, 15.433], [6.06, 6.57, 19.425], [3.958, 9.348, 18.954], [7.535, 5.274, 19.792], [9.197, 6.228, 17.546], [4.364, 10.366, 15.428], [6.272, 9.967, 21.738], [2.282, 6.457, 23.342], [8.259, 10.06, 18.053], [6.047, 3.721, 16.808], [9.387, 6.36, 19.443], [10.117, 1.205, 22.242], [6.914, 9.97, 19.629], [7.523, 9.958, 23.326], [2.957, 5.857, 16.909], [1.026, 9.958, 21.761], [3.364, 7.092, 14.567], [2.775, 3.332, 19.212], [2.281, 2.956, 23.342], [9.447, 3.886, 15.499], [10.114, 4.705, 22.244], [10.196, 8.22, 20.077], [7.523, 6.458, 23.329], [2.282, 9.957, 23.342], [8.999, 9.956, 21.945], [10.333, 8.013, 12.852], [9.659, 4.281, 20.126], [6.274, 2.956, 21.739], [0.846, 3.209, 19.552], [9.914, 2.501, 13.064], [4.983, 0.663, 19.952], [7.522, 2.954, 23.328], [3.43, 8.207, 23.758], [4.861, 4.71, 22.223], [4.081, 2.016, 18.658], [2.784, 6.197, 18.858], [1.027, 2.951, 21.76], [3.745, 2.958, 21.943], [3.698, 10.325, 13.598], [4.848, 6.606, 16.277], [8.092, 3.281, 17.735], [4.86, 8.211, 22.22], [4.862, 1.209, 22.222], [4.456, 7.546, 18.046], [0.986, 8.208, 23.719], [8.669, 4.704, 23.76], [2.153, 3.661, 14.735], [10.115, 8.207, 22.244], [7.485, 5.707, 15.175], [7.593, 7.955, 19.512], [2.3, 8.254, 19.299], [0.986, 1.209, 23.719], [8.672, 1.204, 23.761], [0.172, 1.241, 20.015], [9.0, 6.457, 21.95], [3.429, 4.709, 23.757], [9.832, 10.256, 14.227], [5.836, 3.124, 18.856], [5.565, 10.036, 17.753], [5.362, 9.699, 12.811], [9.247, 6.086, 15.42], [7.757, 1.218, 20.032], [0.584, 6.34, 15.51], [2.64, 0.384, 18.768], [0.313, 9.715, 17.477], [8.654, 2.719, 10.993], [4.013, 2.806, 14.926], [6.863, 2.728, 15.165], [8.364, 2.252, 14.03], [0.554, 3.753, 11.956], [9.119, 9.934, 16.315], [9.306, 1.554, 16.12], [2.574, 5.396, 14.509], [6.101, 5.636, 17.537], [4.968, 9.079, 10.382], [5.832, 8.235, 15.754], [1.173, 1.129, 10.578], [6.285, 5.018, 11.526], [0.977, 5.514, 19.184]]}, "structure_after_r2SCAN": {"cell_angstrom": [10.5, 10.5, 29.0], "elements": "Si Si Si O O Si O Si O O O O O Si O Si O Si O O O Si O O Si O O O O O Si Si Si O Si Si O Si O O O O Si O Si O O O O O Si Si O O O Si Si O O O Si O O Si O O O O O O O O Hf O O O Hf O O O O O O O O O O O Hf Hf O O O O Hf O Hf Hf Hf Hf Hf O O O O Hf O Hf O Hf Hf O O O O Hf O O Hf O Hf Hf Hf O O Hf Hf O Hf Hf O O O O Hf O O O O O O O O O O O O U O O O O Li Li O U Li U O U O O O Li O O", "tags": "1000001001111010101000100000111111001100000110100011111111101111011010001222122122122221111112211121212112121222112111222112211122122121112212211111111111111111111111", "positions_angstrom": [[4.545, 4.858, 11.412], [4.351, 6.326, 8.821], [2.448, 8.462, 7.972], [2.838, 4.144, 6.132], [7.627, 9.33, 5.275], [5.653, 1.527, 7.722], [5.228, 0.733, 9.009], [7.677, 0.293, 5.969], [6.146, 0.677, 6.402], [4.338, 3.321, 10.856], [6.51, 7.599, 11.978], [4.036, 6.047, 10.385], [8.515, 8.351, 15.561], [7.079, 5.138, 6.075], [7.502, 9.814, 11.098], [1.261, 4.443, 6.382], [0.698, 5.48, 12.749], [0.442, 7.311, 6.323], [1.784, 9.786, 13.073], [1.574, 8.473, 6.589], [0.241, 3.421, 5.581], [9.214, 2.897, 5.897], [7.01, 10.725, 15.323], [8.537, 1.519, 5.238], [8.112, 7.9, 5.905], [5.745, 7.101, 8.663], [7.882, 7.853, 7.526], [10.353, 6.924, 7.774], [9.972, 3.667, 10.114], [10.177, 10.288, 11.539], [-0.007, 7.683, 9.234], [8.966, 10.068, 10.471], [7.268, 6.268, 11.491], [-0.0, 6.669, 10.474], [7.291, 6.694, 8.515], [4.309, 4.074, 6.811], [3.736, 1.833, 13.029], [6.106, 9.094, 11.548], [3.362, 9.729, 8.32], [4.557, 2.524, 7.123], [8.149, 4.062, 5.513], [8.451, 0.153, 7.387], [8.473, 1.536, 8.255], [9.394, 8.86, 9.497], [4.146, 10.274, 9.643], [7.405, 5.312, 7.666], [1.432, 8.421, 9.233], [3.285, 7.091, 7.887], [7.002, 2.208, 8.325], [9.685, 7.836, 5.47], [0.194, 9.572, 12.946], [10.237, 6.531, 12.058], [7.868, 6.496, 9.986], [3.676, 4.982, 12.739], [1.777, 2.613, 11.394], [5.641, 10.026, 15.888], [3.289, 2.245, 11.492], [8.895, 1.043, 9.743], [-0.002, 3.378, 17.408], [4.376, 4.826, 8.245], [9.157, 3.257, 16.6], [8.648, 6.035, 12.361], [7.08, 2.382, 12.217], [0.464, 3.221, 8.985], [0.984, 4.418, 8.002], [1.097, 1.816, 8.808], [3.365, 0.659, 10.78], [9.368, 2.627, 7.495], [4.25, 2.648, 16.615], [7.318, 6.586, 5.34], [1.026, 5.926, 5.744], [5.529, 4.662, 5.885], [0.611, 10.124, 19.224], [3.47, 6.771, 21.671], [5.957, 1.525, 23.43], [3.47, 10.271, 21.673], [7.346, 3.454, 19.613], [5.999, 6.772, 21.474], [0.752, 6.767, 21.494], [4.162, 5.75, 19.632], [5.956, 5.023, 23.428], [3.157, 1.518, 23.491], [4.958, 8.718, 19.927], [8.397, 8.519, 23.494], [0.711, 5.018, 23.451], [5.957, 8.528, 23.424], [8.726, 3.264, 21.679], [4.53, 4.94, 15.274], [5.83, 6.853, 19.198], [3.742, 9.661, 18.675], [7.295, 5.548, 19.572], [8.879, 6.324, 17.291], [4.233, 10.615, 15.264], [5.999, 10.278, 21.47], [2.008, 6.768, 23.074], [8.166, 10.373, 17.876], [5.783, 3.961, 16.623], [9.151, 6.646, 19.179], [9.844, 1.516, 21.974], [6.699, 10.248, 19.386], [7.25, 10.27, 23.058], [2.731, 6.07, 16.705], [0.753, 10.27, 21.493], [3.175, 7.202, 14.357], [2.481, 3.707, 18.973], [2.008, 3.267, 23.074], [9.038, 4.096, 15.2], [9.841, 5.016, 21.976], [9.951, 8.536, 19.808], [7.249, 6.769, 23.061], [2.008, 10.269, 23.074], [8.726, 10.267, 21.677], [10.277, 7.996, 12.79], [9.439, 4.601, 19.878], [6.001, 3.268, 21.471], [0.562, 3.504, 19.286], [9.525, 2.471, 12.82], [4.732, 0.943, 19.667], [7.249, 3.266, 23.06], [3.157, 8.518, 23.49], [4.588, 5.021, 21.955], [3.779, 2.348, 18.474], [2.534, 6.504, 18.636], [0.754, 3.263, 21.492], [3.472, 3.27, 21.675], [3.646, 10.423, 13.429], [4.651, 6.866, 16.049], [7.803, 3.485, 17.484], [4.587, 8.522, 21.952], [4.589, 1.521, 21.954], [4.166, 7.853, 17.754], [0.712, 8.52, 23.451], [8.395, 5.016, 23.492], [1.97, 3.752, 14.694], [9.842, 8.519, 21.976], [7.122, 6.004, 14.983], [7.373, 8.227, 19.225], [2.109, 8.577, 19.138], [0.713, 1.52, 23.451], [8.399, 1.515, 23.493], [-0.062, 1.547, 19.737], [8.727, 6.768, 21.682], [3.156, 5.02, 23.489], [9.872, 10.25, 14.158], [5.553, 3.426, 18.667], [5.484, 10.242, 17.531], [5.38, 9.831, 12.759], [8.918, 6.312, 15.192], [7.516, 1.507, 19.801], [0.268, 6.459, 15.284], [2.41, 0.695, 18.511], [0.194, 9.91, 17.255], [8.66, 2.684, 11.006], [3.855, 2.878, 14.733], [6.476, 2.948, 14.922], [7.976, 2.343, 13.855], [0.439, 3.68, 11.94], [9.016, 10.164, 16.147], [9.103, 1.799, 15.86], [2.391, 5.487, 14.437], [5.841, 5.885, 17.338], [4.966, 9.08, 10.368], [5.649, 8.474, 15.495], [1.143, 1.077, 10.497], [6.188, 5.076, 11.561], [0.695, 5.909, 18.896]]}, "run_times": ["melt and quench of 2 cells with the learned potential PET-MAD, 64 runs (166 atoms): 2,204 to 5,526 s each on 4 vCPUs (AMD EPYC, Intel Xeon).", "r²SCAN relaxation, 127 runs (166 atoms): 460 to 5,782 s each on 16 vCPUs (AMD EPYC, Intel Xeon).", "HSE06 single point, 4 runs (166 atoms): 668 to 1,312 s each on 16 vCPUs (AMD EPYC, Intel Xeon)."]}